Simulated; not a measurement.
{"formula": "BaRh2Ga2", "space_group": "Fddd", "property": "relaxed structure and formation energy", "method": {"name": "r²SCAN", "program": "dft", "known_error": "On alloys and other crystals with few anions or none in our tests, it missed measured formation enthalpies by 0.05 eV per atom and volumes by 1.5% on average. Its competing phases and elements may have used any of our builds. Put on one zero, their energies agreed within 0.13 meV per atom in nine of ten, but about one magnetic run in fifty ended in another state."}, "notes": ["A learned potential took the relaxation's first steps, and DFT finished it. No distortion of lower symmetry was looked for, except any that an order of spins or orbitals brings, so the crystal may be unstable against one.", "The hull is built from a list of measured and predicted phases of these elements, in the same method. Most of those were relaxed by a learned potential and then loosely by DFT, which in a few left the potential's cell as it was.", "In our tests the cohesive energies of 22 transition metals missed by 0.4 eV per atom on average, and a compound carries its elements' errors in proportion.", "The formation energy is relative to bcc Ba, fcc Rh and α-Ga.", "Our list of phases has no other structure of this formula, so none was compared."], "caution": "Some of these results are doubtful; see the notes after them.", "values": {"formation_energy_eV_per_atom": -0.747, "energy_above_hull_meV_per_atom": 0, "cohesive_energy_eV_per_atom": 4.47, "band_gap_eV": 0.0, "states_at_fermi_level_per_eV_per_atom": 0.06, "unenhanced_sommerfeld_coefficient_mJ_per_K2_per_mol_of_atoms": 0.14, "density_g_per_cm3": 7.44, "volume_Å3_per_atom": 21.54, "magnetic_order": "none", "dimensions_of_bonding": 3, "is_polar": false, "nearest_neighbours_Å": {"Rh–Ga": 2.43, "Ba–Rh": 3.42}, "neighbours": {"Ba": "8 Rh (4 at 3.42 and 4 at 3.53 Å) and 10 Ga (2 at 3.47, 4 at 3.56 and 4 at 3.74 Å)", "Rh": "4 Ga (2 at 2.43 and 2 at 2.47 Å), 3 Rh (2 at 3.07 and 1 at 3.20 Å) and 4 Ba (2 at 3.42 and 2 at 3.53 Å)", "Ga": "4 Rh (2 at 2.43 and 2 at 2.47 Å), 2 Ga at 3.41 Å and 5 Ba (1 at 3.47, 2 at 3.56 and 2 at 3.74 Å)"}, "lowest_mixture_of_other_formulas": [{"formula": "BaRh3Ga2", "space_group": "P6/mmm", "share_of_atoms": 0.4, "formation_energy_eV_per_atom": -0.664, "structure_is_from": "Alexandria"}, {"formula": "BaRh2Ga3", "space_group": "Cmcm", "share_of_atoms": 0.4, "formation_energy_eV_per_atom": -0.721, "structure_is_from": "OQMD"}, {"formula": "BaRhGa", "space_group": "P4/nmm", "share_of_atoms": 0.2, "formation_energy_eV_per_atom": -0.653, "structure_is_from": "OQMD"}], "energy_above_that_mixture_meV_per_atom": -63}, "structure": {"origin_choice": 2, "cell": {"a": 6.045, "b": 10.695, "c": 13.329}, "sites": [["Ba", "8a", 0.125, 0.125, 0.125], ["Rh", "16g", 0.125, 0.125, 0.5051], ["Ga", "16f", 0.125, 0.449, 0.125]], "relaxed_in": "r²SCAN", "before_relaxation": {"source": "a calculated one, made by putting other elements into a structure from the Materials Project or the Crystallography Open Database and relaxing it with the learned potential PET-OMat", "space_group": "Fddd", "origin_choice": 2, "cell": {"a": 6.194, "b": 10.745, "c": 13.441}, "sites": [["Ba", "8a", 0.125, 0.125, 0.125], ["Rh", "16g", 0.125, 0.125, 0.5044], ["Ga", "16f", 0.125, 0.4484, 0.125]]}}, "notes_on_the_results": {"notes": ["The states at the Fermi level are averaged over about 0.1 eV. Its bands overlap so little that this average may be what gives it most of them, so they and the Sommerfeld coefficient are only rough.", "The relaxed crystal is itself among the listed phases, one built by analogy with a form of SrRh₂Ga₂.", "No lower state came from starting with parallel spins.", "It has no gap, as the valence and conduction bands overlap, by at least 0.11 eV.", "Its bands, in r²SCAN, touch or overlap only slightly, and that functional can close a real gap."]}, "run_times": {"relaxation_and_ground_state": ["The learned potential PET-MAD, first guess at the structure, which DFT may not use (10 atoms): 13 s on 4 vCPUs (Intel Xeon).", "r²SCAN single point, 5 runs (10 atoms): from 12 s (45 k-points, spin-polarised) to 21 s (160 k-points, spin-polarised, light settings) on 4 vCPUs (AMD EPYC), summing to 76 s.", "r²SCAN single point (10 atoms, 8×8×8 k-mesh): 11 s on 16 vCPUs (AMD EPYC).", "r²SCAN relaxation (10 atoms, 96 k-points, 6 steps): 19 s on 4 vCPUs (AMD EPYC).", "r²SCAN single point with band energies, 2 runs (10 atoms, 240 k-points): 17 s (bands at 187 k-points) and 21 s (bands at 589 k-points) on 16 vCPUs (AMD EPYC).", "r²SCAN single point with band energies, 2 runs (10 atoms, 240 k-points): 15 s (bands at 7 k-points) and 19 s (bands at 24 k-points) on 4 vCPUs (AMD EPYC).", "Together these used 23 vCPU-minutes."]}}